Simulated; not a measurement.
{"molecule": "Mo(EtCp)2H2", "what": "How bis(ethylcyclopentadienyl)dihydridomolybdenum ionises, takes up an electron and breaks into ions, in the gas", "formula": "C14H20Mo", "ligands": {"EtCp": "ethylcyclopentadienyl"}, "about": "Each species is calculated as one molecule in vacuum, in its lowest form found. Molecules are chosen to fill series, and some have never been made.", "series": ["The ions of MoH2X2, in the gas", "The ions of Mo(EtCp)ₙH2, in the gas", "The ions of Mo(EtCp)2Hₙ, in the gas", "Ions by the loss of X from MoH2X2, in the gas", "Ions by the loss of EtCp from Mo(EtCp)2Hₙ, in the gas", "Ions by the loss of H from MoH2X2, in the gas", "Ions by the loss of H from Mo(EtCp)ₙH2, in the gas"], "method": {"program": "PySCF 2.15.1, with density fitting. Our own code converges most of its orbitals, by direct minimisation, moves the atoms, and does some of its sums in a faster order.", "structures": "Relaxed in ωB97X-D3(BJ) and def2-TZVP (def2-SVP on C and H past 12 atoms), with core potentials beyond Kr, and with diffuse s and p functions for an anion. Differences of its forces gave the harmonic vibrations. Hirshfeld's charges and spins rest on spherical, spin-restricted Hartree–Fock atoms in their ground configurations, with fractional fillings.", "search": "A neutral's shapes, conformers and spins were searched with the learned potential OrbMol-v2, and then with DFT. Each ion was relaxed in its likely spins, first in def2-SVP, from the neutral's structure, from forms that the potential proposed and, with up to 8 atoms, from stretched and bent ones. It's the lowest form that any start reached, even if its bonds changed. Other isomers weren't searched for, and may lie lower. For Mo(EtCp)H2⁺, a low form with other bonds that the search had passed over was then tried in ωB97M-V. Whatever its spin, such a further form is given only if, with the shared terms, it's over 0.05 eV below the first in ωB97M-V, and below it in another functional too.", "energies": "Differences of single points on those structures, with all electrons and scalar relativity (X2C), in x2c-TZVPPall with diffuse s, p and d functions (on H, x2c-TZVPall with a diffuse s). Each electronic state is the lowest found in ωB97X-D3(BJ), and the other methods start from it. Open shells are unrestricted, and so is a singlet where that was found to lower it. The main method is ωB97M-V, whose VV10 term is added after convergence, and B2GP-PLYP is a double hybrid. Each species has the spin that is lowest in ωB97M-V, unless all three other functionals put another lower. PBE0, and r²SCAN more so, tend to spread a hole or an extra electron too widely, which makes such ions too stable. An anion counts only if it holds its electron, in ωB97M-V and at its own structure, since the energy of one that doesn't depends on the basis.", "shared_terms": "Every method's value includes the same spin–orbit shift, from two-component X2C with Boettger's screening, in a split-valence basis, with 30% exact and 70% non-collinear Slater exchange, whose spin part is scaled where a transition metal's spin would otherwise change. In tests that scaling itself lowered a state by up to 0.14 eV (2% of an ionisation energy), and which states had it isn't recorded. The shift can also miss much of a degenerate level's lowering, which matters most in small radicals of heavy metals. Adiabatic values and thresholds are for 0 K, with the same unscaled zero-point energies. Vertical ones have none. An affinity is positive where the anion lies below the neutral.", "neutrals_whose_search_was_refined_in_PBE0-D3(BJ)_in_dft": ["Mo(EtCp)2H2", "Mo(EtCp)H2", "EtCp", "Mo(EtCp)2H"]}, "checks_against_measurements": ["On 24 measured vertical ionisation energies of transition metals' compounds (d⁰ and d¹⁰ halides and oxides, metallocenes and two carbonyls), ωB97M-V is off by a mean of 0.22 eV (2.3%), which passes the limit of 5% that was set beforehand, as do its trends. It had no case like this one, so this counts as unchecked.", "On 23 measured adiabatic ionisation energies of transition metals' compounds (small oxides, carbonyls, Cp compounds and three monofluorides), ωB97M-V is off by a mean of 0.22 eV (2.9%), which passes the limit of 5% that was set beforehand, as do its trends. It had no case like this one, so this counts as unchecked.", "On 36 measured adiabatic electron affinities of transition metals' compounds (mostly oxides and carbonyls, with only two halides), ωB97M-V is off by a mean of 0.20 eV (9.8%), which passes the limit of 12% that was set beforehand, as do its trends. It had no case like this one, so this counts as unchecked.", "On 14 measured vertical detachment energies (two thirds of them of metal halides' closed-shell anions), ωB97M-V is off by a mean of 0.13 eV (2.7%), but that is too few to judge. It gave no value for 1 more. Its mean signed error is -2.0%, and its largest is 0.22 eV. Its differences between related molecules are 17% off, and 5 of the 5 that are clearly not zero have the right sign. The other methods' mean errors are PBE0-D3(BJ) 11.1% on 14, r²SCAN-D4 15.0% on 14, B2GP-PLYP-D3(BJ) 5.4% on 14, CCSD(T) 1.2% on 14.", "On 16 measured thresholds of dissociative ionisation (of halomethanes, three hydrides and three carbonyls), ωB97M-V is off by a mean of 0.25 eV (2.1%), which passes the limit of 3% that was set beforehand, as do its trends. It had no case like this one, so this counts as unchecked.", "Vertical affinities and the other thresholds have no check of their own."], "check_of_the_search": "120 of these molecules, of up to 25 atoms, were drawn at random and calculated again from other starts, with twice the search. Of 63 main-group ones, 59 kept their ionisation energies and adiabatic affinity within 0.05 eV (about 0.5% of an ionisation energy), and in 1 a value changed by over 0.2 eV or only one search found the ion. Of 57 with a transition metal, 54 kept their ionisation energies and adiabatic affinity within 0.05 eV (about 0.5% of an ionisation energy), and in none a value changed by over 0.2 eV or only one search found the ion.", "check_in_a_second_code": "Psi4 1.11 repeated ωB97M-V's single points for 56 small molecules drawn at random, from its own first guess and with no search for the electronic state. Of 99 adiabatic ionisation energies and affinities, 88 agree within 0.02 eV (about 0.2% of an ionisation energy, or 1% of an affinity), and 9 differ by over 0.1 eV. In 8 of those Psi4's total energies are the higher, as they would be if it stopped in a higher state. The median difference is 0.3 meV. ", "doubts": ["Some of these results are doubtful; see the notes after them."], "ionisation": {"vertical_ionisation_energy": {"eV": {"ωB97M-V": 6.13, "PBE0-D3(BJ)": 6.07, "r²SCAN-D4": 6.08, "B2GP-PLYP-D3(BJ)": 6.19}, "agreement": "They agree on its sign, and span 0.12 eV (2% of ωB97M-V's).", "of_which_eV": {"spin–orbit": 0.0}}, "adiabatic_ionisation_energy": {"eV": {"ωB97M-V": 5.95, "PBE0-D3(BJ)": 5.87, "r²SCAN-D4": 5.89, "B2GP-PLYP-D3(BJ)": 6.01}, "agreement": "They agree on its sign, and span 0.14 eV (2% of ωB97M-V's).", "of_which_eV": {"zero-point": 0.01, "spin–orbit": 0.0}}, "the_ion's_relaxation_from_the_neutral's_structure_in_ωB97M-V_eV": -0.2, "the_orbital_that_is_emptied_in_ωB97M-V": {"percent_on": {"Mo 4d": 80, "C 2p": 18}, "rms_radius_Å": 1.6, "without_that_electron_it_is_a": "doublet"}}, "attachment": {"adiabatic_electron_affinity": {"eV": {"ωB97M-V": -0.5, "PBE0-D3(BJ)": -0.57, "r²SCAN-D4": -0.4, "B2GP-PLYP-D3(BJ)": -0.72}, "agreement": "They agree on its sign, and span 0.32 eV (64% of ωB97M-V's).", "of_which_eV": {"zero-point": 0.19, "spin–orbit": 0.0}}, "anion's_vertical_detachment_energy": {"eV": {"ωB97M-V": 0.67, "PBE0-D3(BJ)": 0.67, "r²SCAN-D4": 0.7, "B2GP-PLYP-D3(BJ)": 0.51}, "agreement": "They agree on its sign, and span 0.19 eV (28% of ωB97M-V's).", "of_which_eV": {"spin–orbit": 0.0}}, "the_extra_electron's_orbital_in_the_relaxed_anion_in_ωB97M-V": {"percent_on": {"Mo 4d": 63, "C 2p": 32}, "rms_radius_Å": 1.9, "without_that_electron_it_is_a": "singlet"}, "notes": ["At the neutral's structure, Mo(EtCp)2H2⁻ isn't bound in these calculations, so no vertical affinity is given.", "In ωB97M-V the anion lies above the neutral and a free electron, so it's at best metastable."]}, "breaking": {"a_threshold_is": "The least energy that an electron has to bring, for two parts at rest in their lowest forms. An ion can appear later than that, since no barrier or rate of breaking is calculated, and attachment happens only at the molecule's resonances, which aren't calculated either. A negative threshold means that the step gives out energy. To break a bond into neutrals or an ion pair, an electron usually has to excite the molecule first, which can take several eV more than the energy given. Only the breaks that are listed were calculated, and another, such as one within a ligand or the loss of H2 or HX, may need less.", "breaks": [{"parts": [{"species": "Mo(EtCp)H2", "name": "(ethylcyclopentadienyl)dihydridomolybdenum", "spins": {"Mo(EtCp)H2": "quartet", "Mo(EtCp)H2⁺": "triplet", "Mo(EtCp)H2⁻": "quintet"}, "in_ωB97M-V_eV": {"adiabatic ionisation energy, to Mo(EtCp)H2⁺ (rearranged)": 6.38, "adiabatic electron affinity": 1.07}, "notes": ["Mo(EtCp)H2⁺ has 1 new H–H contact at a bonding distance (0.91 Å).", "In the search's def2-SVP, the lowest form with the neutral's bonds is a triplet 0.1 eV higher, which may not be a minimum."]}, {"species": "EtCp", "name": "ethylcyclopentadienyl radical", "spins": {"EtCp": "doublet", "EtCp⁺": "triplet", "EtCp⁻": "singlet"}, "in_ωB97M-V_eV": {"adiabatic ionisation energy": 7.92, "adiabatic electron affinity": 1.67}}], "thresholds": [{"bond dissociation energy at 0 K": "Mo(EtCp)2H2 → Mo(EtCp)H2 + EtCp", "eV": {"ωB97M-V": 4.91, "PBE0-D3(BJ)": 4.85, "r²SCAN-D4": 4.72, "B2GP-PLYP-D3(BJ)": 5.5}, "agreement": "They agree on its sign, and span 0.78 eV (16% of ωB97M-V's).", "of_which_eV": {"zero-point": -0.32, "spin–orbit": 0.0}}, {"dissociative ionisation": "e⁻ + Mo(EtCp)2H2 → Mo(EtCp)H2⁺ (rearranged) + EtCp + 2 e⁻", "eV": {"ωB97M-V": 11.29, "PBE0-D3(BJ)": 11.24, "r²SCAN-D4": 11.18, "B2GP-PLYP-D3(BJ)": 11.84}, "agreement": "They agree on its sign, and span 0.66 eV (6% of ωB97M-V's).", "of_which_eV": {"zero-point": -0.22, "spin–orbit": -0.01}, "dissociation_energy_of_Mo(EtCp)2H2⁺_into_these_in_ωB97M-V_eV": 5.34}, {"dissociative ionisation": "e⁻ + Mo(EtCp)2H2 → Mo(EtCp)H2 + EtCp⁺ + 2 e⁻", "eV": {"ωB97M-V": 12.83, "PBE0-D3(BJ)": 12.67, "r²SCAN-D4": 12.48, "B2GP-PLYP-D3(BJ)": 13.31}, "agreement": "They agree on its sign, and span 0.83 eV (6% of ωB97M-V's).", "of_which_eV": {"zero-point": -0.3, "spin–orbit": 0.0}, "dissociation_energy_of_Mo(EtCp)2H2⁺_into_these_in_ωB97M-V_eV": 6.88}, {"dissociative attachment": "e⁻ + Mo(EtCp)2H2 → Mo(EtCp)H2⁻ + EtCp", "eV": {"ωB97M-V": 3.84, "PBE0-D3(BJ)": 3.84, "r²SCAN-D4": 3.65, "B2GP-PLYP-D3(BJ)": 4.52}, "agreement": "They agree on its sign, and span 0.87 eV (23% of ωB97M-V's).", "of_which_eV": {"zero-point": -0.43, "spin–orbit": 0.0}, "dissociation_energy_of_Mo(EtCp)2H2⁻_into_these_in_ωB97M-V_eV": 3.34}, {"dissociative attachment": "e⁻ + Mo(EtCp)2H2 → Mo(EtCp)H2 + EtCp⁻", "eV": {"ωB97M-V": 3.24, "PBE0-D3(BJ)": 3.24, "r²SCAN-D4": 3.15, "B2GP-PLYP-D3(BJ)": 3.77}, "agreement": "They agree on its sign, and span 0.62 eV (19% of ωB97M-V's).", "of_which_eV": {"zero-point": -0.34, "spin–orbit": 0.0}, "dissociation_energy_of_Mo(EtCp)2H2⁻_into_these_in_ωB97M-V_eV": 2.74}, {"ion pair": "e⁻ + Mo(EtCp)2H2 → Mo(EtCp)H2⁺ (rearranged) + EtCp⁻ + e⁻", "eV": {"ωB97M-V": 9.62, "PBE0-D3(BJ)": 9.63, "r²SCAN-D4": 9.61, "B2GP-PLYP-D3(BJ)": 10.11}, "agreement": "They agree on its sign, and span 0.50 eV (5% of ωB97M-V's).", "of_which_eV": {"zero-point": -0.24, "spin–orbit": -0.01}}]}, {"parts": [{"species": "Mo(EtCp)2H", "name": "bis(ethylcyclopentadienyl)hydridomolybdenum", "spins": {"Mo(EtCp)2H": "doublet", "Mo(EtCp)2H⁺": "triplet", "Mo(EtCp)2H⁻": "singlet"}, "in_ωB97M-V_eV": {"adiabatic ionisation energy": 5.81, "adiabatic electron affinity": 0.61}}, {"species": "H", "name": "hydrogen atom", "spins": {"H": "doublet", "H⁺": "singlet", "H⁻": "singlet"}, "in_ωB97M-V_eV": {"adiabatic ionisation energy": 13.45, "adiabatic electron affinity": 0.76}}], "thresholds": [{"bond dissociation energy at 0 K": "Mo(EtCp)2H2 → Mo(EtCp)2H + H", "eV": {"ωB97M-V": 2.76, "PBE0-D3(BJ)": 2.69, "r²SCAN-D4": 2.76, "B2GP-PLYP-D3(BJ)": 2.89}, "agreement": "They agree on its sign, and span 0.20 eV (7% of ωB97M-V's).", "of_which_eV": {"zero-point": -0.26, "spin–orbit": 0.0}}, {"dissociative ionisation": "e⁻ + Mo(EtCp)2H2 → Mo(EtCp)2H⁺ + H + 2 e⁻", "eV": {"ωB97M-V": 8.58, "PBE0-D3(BJ)": 8.45, "r²SCAN-D4": 8.54, "B2GP-PLYP-D3(BJ)": 8.75}, "agreement": "They agree on its sign, and span 0.30 eV (3% of ωB97M-V's).", "of_which_eV": {"zero-point": -0.24, "spin–orbit": 0.0}, "dissociation_energy_of_Mo(EtCp)2H2⁺_into_these_in_ωB97M-V_eV": 2.63}, {"dissociative ionisation": "e⁻ + Mo(EtCp)2H2 → Mo(EtCp)2H + H⁺ + 2 e⁻", "eV": {"ωB97M-V": 16.21, "PBE0-D3(BJ)": 16.33, "r²SCAN-D4": 16.37, "B2GP-PLYP-D3(BJ)": 16.47}, "agreement": "They agree on its sign, and span 0.26 eV (2% of ωB97M-V's).", "of_which_eV": {"zero-point": -0.26, "spin–orbit": 0.0}, "dissociation_energy_of_Mo(EtCp)2H2⁺_into_these_in_ωB97M-V_eV": 10.26}, {"dissociative attachment": "e⁻ + Mo(EtCp)2H2 → Mo(EtCp)2H⁻ + H", "eV": {"ωB97M-V": 2.15, "PBE0-D3(BJ)": 2.09, "r²SCAN-D4": 2.11, "B2GP-PLYP-D3(BJ)": 2.04}, "agreement": "They agree on its sign, and span 0.11 eV (5% of ωB97M-V's).", "of_which_eV": {"zero-point": -0.37, "spin–orbit": 0.0}, "dissociation_energy_of_Mo(EtCp)2H2⁻_into_these_in_ωB97M-V_eV": 1.65}, {"dissociative attachment": "e⁻ + Mo(EtCp)2H2 → Mo(EtCp)2H + H⁻", "eV": {"ωB97M-V": 2.0, "PBE0-D3(BJ)": 2.11, "r²SCAN-D4": 2.09, "B2GP-PLYP-D3(BJ)": 2.38}, "agreement": "They agree on its sign, and span 0.38 eV (19% of ωB97M-V's).", "of_which_eV": {"zero-point": -0.26, "spin–orbit": 0.0}, "dissociation_energy_of_Mo(EtCp)2H2⁻_into_these_in_ωB97M-V_eV": 1.5}, {"ion pair": "e⁻ + Mo(EtCp)2H2 → Mo(EtCp)2H⁺ + H⁻ + e⁻", "eV": {"ωB97M-V": 7.81, "PBE0-D3(BJ)": 7.87, "r²SCAN-D4": 7.86, "B2GP-PLYP-D3(BJ)": 8.24}, "agreement": "They agree on its sign, and span 0.43 eV (6% of ωB97M-V's).", "of_which_eV": {"zero-point": -0.24, "spin–orbit": 0.0}}]}], "notes": ["In ωB97M-V the lowest dissociative ionisation here is e⁻ + Mo(EtCp)2H2 → Mo(EtCp)2H⁺ + H + 2 e⁻, at 8.58 eV. It's the lowest in the other methods too.", "In ωB97M-V the lowest dissociative attachment here is e⁻ + Mo(EtCp)2H2 → Mo(EtCp)2H + H⁻, at 2.00 eV. Another is lower in PBE0-D3(BJ) and B2GP-PLYP-D3(BJ)."]}, "structures": [{"species": "Mo(EtCp)2H2", "spin": "singlet", "in_ωB97X-D3(BJ)": {"parts": [{"part": "Mo", "count": 1, "Hirshfeld_charge_e": 0.35}, {"part": "EtCp", "count": 2, "distances_Å": {"Mo–C": [2.222, 2.259, 2.26, 2.314, 2.328]}, "Hirshfeld_charge_e": -0.07}, {"part": "H", "count": 2, "distances_Å": {"Mo–H": 1.668}, "Hirshfeld_charge_e": -0.1}], "angles_degrees": {"EtCp–Mo–EtCp": [152], "EtCp–Mo–H": [101], "H–Mo–H": [76]}, "zero_point_energy_eV": 8.211, "atoms_Å": "Mo 0.000 0.000 0.000; C 1.934 1.157 -0.524; C 0.835 1.988 -0.878; C 0.582 3.398 -0.413; C 1.135 3.722 0.973; C 0.060 1.289 -1.855; C 0.708 0.034 -2.106; C 1.869 -0.056 -1.270; H 2.702 1.405 0.206; H -0.503 3.583 -0.440; H 1.034 4.078 -1.158; H 0.887 4.756 1.259; H 0.712 3.038 1.724; H 2.232 3.625 1.004; H -0.822 1.681 -2.356; H 0.392 -0.708 -2.837; H 2.598 -0.863 -1.244; C -0.699 -1.470 1.645; C -1.815 -0.655 1.303; C -2.644 0.181 2.243; C -1.893 0.702 3.465; C -2.089 -0.856 -0.084; C -1.144 -1.814 -0.581; C -0.270 -2.189 0.492; H -0.242 -1.531 2.630; H -3.071 1.021 1.674; H -3.498 -0.439 2.572; H -2.550 1.328 4.089; H -1.526 -0.122 4.097; H -1.025 1.304 3.155; H -2.913 -0.404 -0.635; H -1.118 -2.215 -1.592; H 0.533 -2.922 0.458; H -0.629 1.308 0.822; H 0.977 0.135 1.351"}}, {"species": "Mo(EtCp)2H2⁺", "spin": "doublet", "⟨S²⟩_in_ωB97M-V": 0.76, "starts_relaxed": {"by the learned potential": 36, "by DFT": 3}, "in_ωB97X-D3(BJ)": {"parts": [{"part": "Mo", "count": 1, "Hirshfeld_charge_e": 0.52, "Hirshfeld_spin": 0.85}, {"part": "EtCp", "count": 2, "distances_Å": {"Mo–C": [2.291, 2.293, 2.294, 2.301, 2.322]}, "Hirshfeld_charge_e": 0.29, "Hirshfeld_spin": 0.07}, {"part": "H", "count": 2, "distances_Å": {"Mo–H": 1.659}, "Hirshfeld_charge_e": -0.05, "Hirshfeld_spin": 0.01}], "angles_degrees": {"EtCp–Mo–EtCp": [152], "EtCp–Mo–H": [102], "H–Mo–H": [64]}, "zero_point_energy_eV": 8.224, "atoms_Å": "Mo 0.000 0.000 0.000; C 2.106 0.923 0.103; C 1.222 1.942 -0.360; C 1.019 3.311 0.231; C 1.336 3.416 1.719; C 0.678 1.484 -1.611; C 1.243 0.215 -1.916; C 2.122 -0.135 -0.852; H 2.678 0.953 1.030; H -0.013 3.635 0.027; H 1.673 3.996 -0.337; H 1.148 4.438 2.079; H 0.710 2.730 2.310; H 2.392 3.186 1.928; H -0.004 2.050 -2.244; H 1.032 -0.385 -2.802; H 2.716 -1.046 -0.786; C -0.123 -1.411 1.816; C -1.421 -0.852 1.628; C -2.253 -0.110 2.640; C -1.456 0.589 3.736; C -1.875 -1.278 0.331; C -0.876 -2.104 -0.252; C 0.212 -2.182 0.665; H 0.506 -1.275 2.695; H -2.899 0.605 2.109; H -2.930 -0.856 3.092; H -2.133 1.115 4.424; H -0.873 -0.126 4.336; H -0.762 1.332 3.313; H -2.850 -1.052 -0.098; H -0.931 -2.586 -1.228; H 1.132 -2.746 0.520; H -1.320 0.756 -0.662; H -0.646 1.240 0.886"}}, {"species": "Mo(EtCp)2H2⁻", "spin": "doublet", "⟨S²⟩_in_ωB97M-V": 0.76, "spins_relaxed": ["doublet", "quartet"], "starts_relaxed": {"by the learned potential": 72, "by DFT": 6}, "in_ωB97X-D3(BJ)": {"parts": [{"part": "Mo", "count": 1, "Hirshfeld_charge_e": 0.33, "Hirshfeld_spin": 0.67}, {"part": "EtCp", "count": 1, "distances_Å": {"Mo–C": [2.223, 2.346, 2.354, 2.675, 2.69]}, "Hirshfeld_charge_e": -0.51, "Hirshfeld_spin": 0.2}, {"part": "EtCp", "count": 1, "distances_Å": {"Mo–C": [2.24, 2.314, 2.316, 2.486, 2.493]}, "Hirshfeld_charge_e": -0.51, "Hirshfeld_spin": 0.13}, {"part": "H", "count": 2, "distances_Å": {"Mo–H": 1.7}, "Hirshfeld_charge_e": -0.15, "Hirshfeld_spin": 0.0}], "angles_degrees": {"EtCp–Mo–EtCp": [129], "EtCp–Mo–H": [109, 110, 111], "H–Mo–H": [73]}, "zero_point_energy_eV": 8.024, "atoms_Å": "Mo 0.000 0.000 0.000; C 1.099 0.534 -2.380; C 2.137 -0.033 -1.634; C 3.007 -1.205 -2.009; C 2.607 -1.904 -3.308; C 2.222 0.677 -0.384; C 1.283 1.764 -0.428; C 0.511 1.611 -1.627; H 0.724 0.163 -3.337; H 3.003 -1.932 -1.178; H 4.055 -0.859 -2.094; H 3.271 -2.758 -3.524; H 1.574 -2.282 -3.252; H 2.659 -1.210 -4.163; H 2.995 0.531 0.371; H 1.193 2.566 0.301; H -0.254 2.297 -1.989; C -0.210 -2.181 0.748; C -1.458 -1.472 0.852; C -2.221 -1.266 2.137; C -3.295 -0.181 2.076; C -1.910 -1.210 -0.490; C -0.976 -1.815 -1.390; C 0.051 -2.409 -0.638; H 0.367 -2.573 1.585; H -2.694 -2.226 2.427; H -1.495 -1.017 2.928; H -3.793 -0.061 3.054; H -2.839 0.775 1.781; H -4.074 -0.430 1.334; H -2.843 -0.725 -0.772; H -1.014 -1.749 -2.478; H 0.939 -2.896 -1.043; H -1.104 1.183 0.520; H 0.363 0.315 1.639"}}], "notes_on_the_results": {"doubts": ["The double hybrid lies 0.68 eV outside the other functionals' range for e⁻ + Mo(EtCp)2H2 → Mo(EtCp)H2⁻ + EtCp. Either side may be wrong, as where one determinant describes a species badly.", "The triplet of Mo(EtCp)H2⁻ lies too close to its quintet to be sure of its spin.", "The methods disagree on the spin of EtCp⁺: the singlet is lower in ωB97M-V, by up to 0.08 eV. The relaxed EtCp⁺ is taken as the triplet in every method.", "The methods disagree on the spin of Mo(EtCp)2H⁺: the singlet is lower in B2GP-PLYP-D3(BJ), by up to 0.21 eV. The relaxed Mo(EtCp)2H⁺ is taken as the triplet in every method."]}, "run_times": ["ωB97X-D3(BJ) relaxations of a neutral species, with its vibrations, and its single points in four functionals and with spin–orbit coupling, and its ions at that structure, its Hartree–Fock orbitals and its dipole in small fields, in PySCF, 2 runs (34 to 35 atoms): 3,266 to 5,772 s each on 16 vCPUs (AMD EPYC).", "search over the ions' shapes, conformers and spins, with the learned potential OrbMol-v2, 4 runs (16 to 35 atoms): 136 to 921 s each on 4 vCPUs (AMD EPYC, Intel Xeon).", "ωB97X-D3(BJ) relaxations of a cation, with its vibrations, and its single points in four functionals and with spin–orbit coupling, in PySCF, 2 runs (34 to 35 atoms): 5,158 to 6,850 s each on 16 vCPUs (AMD EPYC).", "ωB97X-D3(BJ) relaxations of an anion, with its vibrations, and its single points in four functionals and with spin–orbit coupling, in PySCF, 2 runs (34 to 35 atoms): 7,310 to 14,605 s each on 16 vCPUs (AMD EPYC).", "ωB97X-D3(BJ) relaxations of a neutral species, with its vibrations, and its single points in four functionals and with spin–orbit coupling, and its ions at that structure, its Hartree–Fock orbitals and its dipole in small fields, in PySCF, 2 runs (16 to 19 atoms): 939 to 2,312 s each on 8 vCPUs (AMD EPYC, Intel Xeon).", "ωB97X-D3(BJ) relaxations of a cation, with its vibrations, and its single points in four functionals and with spin–orbit coupling, in PySCF, 2 runs (16 to 19 atoms): 622 to 3,181 s each on 8 vCPUs (AMD EPYC).", "ωB97X-D3(BJ) relaxations of an anion, with its vibrations, and its single points in four functionals and with spin–orbit coupling, in PySCF, 2 runs (16 to 19 atoms): 391 to 3,269 s each on 8 vCPUs (Intel Xeon).", "ωB97X-D3(BJ) relaxations of a cation, with a single point in ωB97M-V, in PySCF (19 atoms): 224 s on 8 vCPUs (AMD EPYC).", "ωB97X-D3(BJ) relaxations of a neutral species, with its vibrations, and its single points in four functionals and with spin–orbit coupling, and its ions at that structure, its Hartree–Fock orbitals and its dipole in small fields, in PySCF (1 atoms): 6 s on 4 vCPUs (AMD EPYC).", "ωB97X-D3(BJ) relaxations of a cation, with its vibrations, and its single points in four functionals and with spin–orbit coupling, in PySCF (1 atoms): 4 s on 4 vCPUs (AMD EPYC).", "ωB97X-D3(BJ) relaxations of an anion, with its vibrations, and its single points in four functionals and with spin–orbit coupling, in PySCF (1 atoms): 4 s on 4 vCPUs (AMD EPYC)."]}